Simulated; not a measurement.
{"material": "amorphous Zn₄₈Ge₃₀Ga₁₂W₁₀ oxide", "nominal_atomic_percent": {"Ga": 4.69, "Ge": 11.72, "O": 60.94, "W": 3.91, "Zn": 18.75}, "how_its_cells_were_made": "The learned potential PET-MAD-S 1.6 cooled 6 melts of about 100 atoms (starting temperature 2800 to 3600 K) at 62 to 80 K/ps, with its pressure corrected to DFT's, to 45% of their starting temperature, and then to 300 K in a few ps. VASP, in r²SCAN+rVV10 without spin, then relaxed each glass's atoms and volume at 0 K. Springs kept the hot anions from pairing. So fast a quench leaves more disorder than a real glass has, and the composition may really crystallise or unmix.", "cell": "Number 5 of 6. One cell's values scatter about the glass's.", "atoms_in_the_cell": {"Ga": 6, "Ge": 12, "O": 61, "W": 3, "Zn": 19}, "structure": {"method": "A learned potential's quench, last relaxed in r²SCAN+rVV10 by our DFT code.", "cubic_cell_side_angstrom": 10.899, "positions_angstrom": {"Ga": [[4.35, 3.22, 2.65], [7.11, 8.22, 6.99], [2.1, 7.55, 10.36], [9.24, 4.02, 0.96], [9.62, 5.84, 6.26], [7.96, 7.19, 4.08]], "Ge": [[10.77, 9.6, 9.94], [8.8, 5.36, 9.25], [0.38, 8.48, 5.57], [0.72, 3.58, 7.22], [10.86, 4.53, 3.65], [8.09, 2.23, 9.55], [5.83, 2.59, 5.54], [1.22, 0.18, 1.59], [5.57, 9.0, 4.39], [2.29, 5.5, 1.84], [7.21, 0.89, 3.29], [9.2, 10.65, 7.31]], "O": [[0.53, 3.29, 8.95], [5.6, 3.36, 3.93], [0.17, 6.78, 5.74], [6.51, 1.65, 9.9], [5.69, 9.92, 10.82], [3.9, 2.36, 5.59], [9.96, 5.16, 10.59], [7.24, 8.91, 3.98], [9.07, 2.34, 0.14], [6.56, 5.98, 3.86], [7.9, 5.05, 1.63], [4.45, 8.38, 3.15], [1.95, 0.39, 4.83], [1.03, 5.76, 3.04], [4.28, 4.3, 9.06], [0.34, 7.96, 10.01], [2.0, 4.79, 7.04], [7.55, 6.19, 10.18], [6.78, 1.13, 5.0], [8.42, 8.47, 0.45], [4.37, 9.99, 7.85], [9.41, 6.35, 8.04], [2.74, 2.49, 3.21], [5.85, 0.28, 2.46], [10.78, 10.06, 0.83], [2.63, 10.19, 2.09], [5.82, 1.94, 7.2], [10.01, 4.04, 6.74], [3.83, 5.05, 2.61], [2.17, 6.02, 9.33], [9.35, 5.12, 4.37], [6.7, 8.12, 8.72], [2.59, 7.06, 1.17], [8.01, 6.89, 5.94], [2.14, 8.67, 5.5], [10.41, 3.56, 2.25], [3.96, 7.19, 8.04], [7.97, 3.87, 8.89], [9.57, 0.88, 5.93], [7.95, 2.44, 2.79], [4.61, 10.27, 5.07], [0.84, 3.47, 4.75], [8.88, 7.28, 2.51], [9.21, 10.02, 9.17], [0.32, 0.92, 2.89], [8.85, 1.45, 8.16], [1.03, 10.59, 9.08], [7.56, 10.02, 6.91], [6.02, 7.23, 1.3], [4.69, 2.54, 1.03], [8.71, 10.89, 2.9], [3.28, 1.61, 9.41], [4.62, 5.11, 6.53], [10.64, 9.12, 4.05], [1.96, 4.23, 0.7], [1.4, 1.44, 0.43], [1.43, 2.08, 6.73], [10.38, 9.34, 6.86], [7.22, 3.77, 5.79], [5.55, 7.92, 5.88], [3.27, 8.95, 10.3]], "W": [[3.51, 5.43, 7.93], [7.7, 6.86, 0.97], [2.25, 2.1, 4.93]], "Zn": [[8.67, 2.58, 6.46], [2.85, 9.72, 3.98], [9.63, 1.62, 2.04], [9.51, 9.17, 2.26], [0.93, 4.8, 10.08], [5.67, 0.04, 6.75], [3.08, 10.6, 9.16], [4.26, 9.27, 1.21], [4.97, 6.52, 2.86], [6.24, 5.62, 5.75], [3.68, 8.64, 6.64], [1.19, 1.57, 9.34], [4.95, 8.67, 9.26], [7.43, 9.45, 9.97], [5.69, 0.88, 0.62], [2.97, 2.59, 0.24], [7.53, 4.17, 3.6], [4.93, 2.41, 8.83], [10.25, 0.09, 4.38]]}}, "density": {"method": "The volume that VASP's r²SCAN+rVV10 gave after the learned potential's quench.", "known_error": "It was 4% from the measured density (root mean square) in 45 oxide glasses and dense films.", "g_per_cm3": 5.21}, "thermal_conductivity": {"method": "Calculated by the harmonic theory of Allen and Feldman, in r²SCAN+rVV10 without spin, by our plane-wave PAW DFT code. That relaxed the cell's atoms again at its volume, to 0.003 eV/Å, and found its force constants by perturbation theory, at 500 eV and Γ. They were interpolated to 4×4×4 wavevectors, with the long-ranged forces of the Born charges. A mode's diffusivity sums its couplings to the others by the heat flux, and we gave that sum's delta function a Gaussian's standard deviation of 1 meV, which is four spacings of the lower half of the modes. The modes have Bose–Einstein statistics, and the structure is frozen at every temperature. Anharmonicity, the long free paths of sound waves, any electrons' heat and a film's interfaces are left out.", "known_error": "It usually reads low, and it failed its check on films. For about 55 bulk oxide glasses at room temperature, it gave a median 0.8 of the measured value, and 0.65 to 1.1 for eight in ten. About a quarter of those were measured as diffusivities, which we multiplied by our own heat capacities. For 19 oxide and nitride films the median was 0.8 too, but that range was 0.5 to 1.6, and it predicted the changes between one laboratory's films no better than assuming none. In–Zn and In–Ga–Zn oxides read 0.45 to 0.75, and no oxide of Hf or Zr could be checked. Other temperatures are nearly unchecked, and the cold values can be much lower still, as Si₃N₄'s was at 100 K.", "at_300_k_w_per_m_k": 0.698, "along_x_y_and_z_at_300_k_w_per_m_k": [0.666, 0.694, 0.732], "by_temperature_w_per_m_k": {"100 K": 0.427, "150 K": 0.542, "200 K": 0.614, "250 K": 0.663, "300 K": 0.698, "400 K": 0.741, "500 K": 0.765, "600 K": 0.78}}, "dielectric_response": {"method": "Perturbation theory in r²SCAN+rVV10 by our DFT code, on a shifted 2×2×2 mesh, with the ions' part from the harmonic modes at Γ. One soft mode can dominate that part in a cell.", "known_error": "These weren't themselves checked against measurements. In 356 oxide cells both constants were a median 2% above those of a method in VASP, whose static constant erred by about 25% against measured oxides. That one was 1.6 to 1.8 times too high for five of nine films with much La or Zr, and only 0.4 to 0.6 of the four highest measured constants, those of Nb₂O₅, SrTa₂O₆, LaLuO₃ and a bismuth borate.", "electronic_dielectric_constant": 3.58, "static_dielectric_constant": 10.6, "mean_born_charges_e": {"Ga": 2.9, "Ge": 3.48, "O": -1.91, "W": 5.21, "Zn": 2.2}}, "run_times": ["r²SCAN+rVV10 relaxation, perturbation theory with a field and Allen–Feldman sums in our DFT code (101 atoms): 575 s on 16 vCPUs (AMD EPYC)."]}